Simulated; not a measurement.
{"formula": "Y3Sc5", "space_group": "P4/mmm", "property": "relaxed structure and formation energy", "method": {"name": "r²SCAN", "program": "dft", "known_error": "On alloys and other crystals with few anions or none in our tests, it missed measured formation enthalpies by 0.05 eV per atom and volumes by 1.5% on average. Its competing phases and elements may have used any of our builds. Put on one zero, their energies agreed within 0.13 meV per atom in nine of ten, but about one magnetic run in fifty ended in another state."}, "notes": ["A learned potential took the relaxation's first steps, and DFT finished it. No distortion of lower symmetry was looked for, except any that an order of spins or orbitals brings, so the crystal may be unstable against one.", "The hull is built from a list of measured and predicted phases of these elements, in the same method. Most of those were relaxed by a learned potential and then loosely by DFT, which in a few left the potential's cell as it was.", "In our tests the cohesive energies of 22 transition metals missed by 0.4 eV per atom on average, and a compound carries its elements' errors in proportion.", "The states at the Fermi level are averaged over about 0.1 eV.", "A label such as Y1 counts that element's sites, in the structure's order.", "The formation energy is relative to hcp Y (ferromagnetic in r²SCAN, unlike the real metal; the moments lower that metal by about 40 meV per Y atom) and hcp Sc (ferromagnetic in r²SCAN, unlike the real metal; the moments lower that metal by about 40 meV per Sc atom).", "r²SCAN can give a metal moments that are too large, or that the real one lacks, and can choose the wrong order."], "caution": "Some of these results are doubtful; see the notes after them.", "structure": {"cell": {"a": 3.547, "c": 18.095}, "sites": [["Y", "1a", 0, 0, 0], ["Y", "2h", 0.5, 0.5, 0.1441], ["Sc", "1b", 0, 0, 0.5], ["Sc", "2g", 0, 0, 0.2741], ["Sc", "2h", 0.5, 0.5, 0.3871]], "relaxed_in": "r²SCAN", "before_relaxation": {"source": "a calculated one from the Alexandria database", "space_group": "P4/mmm", "cell": {"a": 3.405, "c": 18.832}, "sites": [["Y", "1a", 0, 0, 0], ["Y", "2h", 0.5, 0.5, 0.1402], ["Sc", "1b", 0, 0, 0.5], ["Sc", "2g", 0, 0, 0.2689], ["Sc", "2h", 0.5, 0.5, 0.3844]]}}, "values": {"formation_energy_eV_per_atom": 0.083, "energy_above_hull_meV_per_atom": 83, "cohesive_energy_eV_per_atom": 3.98, "band_gap_eV": 0.0, "states_at_fermi_level_per_eV_per_atom": 1.41, "unenhanced_sommerfeld_coefficient_mJ_per_K2_per_mol_of_atoms": 3.32, "density_g_per_cm3": 3.59, "volume_Å3_per_atom": 28.46, "magnetic_order": "ferrimagnetic", "kind_of_order_is_decided_in_this_method": false, "net_moment_μB_per_formula_unit": 0.36, "dimensions_of_bonding": 3, "is_polar": false, "nearest_neighbours_Å": {"Sc–Sc": 3.23, "Y–Sc": 3.44, "Y–Y": 3.55}, "neighbours": {"Y1": "12 Y (4 at 3.55 and 8 at 3.62 Å) [cuboctahedron]", "Y2": "4 Sc at 3.44 Å and 8 Y (4 at 3.55 and 4 at 3.62 Å) [cuboctahedron]", "Sc1": "12 Sc (8 at 3.23 and 4 at 3.55 Å) [cuboctahedron]", "Sc2": "8 Sc (4 at 3.24 and 4 at 3.55 Å) and 4 Y at 3.44 Å [cuboctahedron]", "Sc3": "12 Sc (4 at 3.23, 4 at 3.24 and 4 at 3.55 Å) [cuboctahedron]"}, "lowest_mixture_of_other_formulas": [{"formula": "Sc", "share_of_atoms": 0.625}, {"formula": "Y", "share_of_atoms": 0.375}], "energy_above_that_mixture_meV_per_atom": 83}, "notes_on_the_results": {"notes": ["Another structure of this formula, one from Alexandria in space group Pmm2, lies 40 meV per atom below the crystal. That structure has a formation energy of 0.043 eV per atom and 28.1 Å³ per atom, and is listed with 8 atoms in its primitive cell. On its own mesh of k-points, that structure's gap is zero in r²SCAN.", "The magnetic order is undecided, since the lowest states are too close to rank with confidence."]}, "run_times": {"relaxation_and_ground_state": ["The learned potential PET-MAD, first guess at the structure, which DFT may not use (8 atoms): 9 s on 4 vCPUs (AMD EPYC).", "r²SCAN single point, 30 runs (8 atoms): from 11 s (196 k-points, light settings) to 2.0 min (392 k-points, spin-polarised) on 4 vCPUs (Intel Xeon), summing to 26 min.", "r²SCAN single point, 6 runs (16 atoms, 100 k-points, spin-polarised, light settings): 33 s to 2.0 min each on 16 vCPUs, summing to 6.8 min.", "r²SCAN relaxation, 3 runs (8 atoms, 162 k-points, spin-polarised): from 19 s (8 steps) to 72 s (10 steps) on 16 vCPUs, summing to 2.0 min.", "r²SCAN single point, 11 runs (16 atoms, spin-polarised, light settings): from 52 s (98 k-points) to 2.4 min (100 k-points) on 16 vCPUs, summing to 16 min.", "r²SCAN single point (8 atoms, 256 k-points, spin-polarised, light settings): 1.8 min on 4 vCPUs (Intel Xeon).", "r²SCAN single point with band energies (8 atoms, 392 k-points, bands at 124 k-points, spin-polarised): 27 s on 16 vCPUs (Intel Xeon).", "Together these used 8.7 vCPU-hours."]}}